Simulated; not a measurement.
{"formula": "Mn3CrO6", "space_group": "R-3", "property": "Bader charges", "method": {"name": "r²SCAN+U (U = 1.7 eV on Mn and 1 eV on Cr), with Bader's analysis of the density", "program": "our DFT code", "known_error": "In our tests on over 100 crystals, our DFT code's and VASP's mean charges of an element differed by 0.01 e in the median, and by about 0.3 e at most, in perchlorates, where our DFT code's match a calculation with all the electrons."}, "notes": ["A Bader charge is not an oxidation state: in a salt it's usually smaller, and in an alloy it also counts how the atoms share the space.", "Our own script averages the atoms' charges, and gives any maximum of the density on a bond between two like atoms of a non-metal or metalloid to those atoms.", "The remaining notes are on the crystal's structure and ground state.", "In our tests on oxides, the gap in r²SCAN with a U missed measured ones by 0.5 eV on average, and was about as often too wide as too narrow.", "r²SCAN+U can choose the wrong magnetic order, or give one to a crystal that really has none."], "caution": "The crystal's structure or ground state is in some doubt; see the notes after the results.", "values": {"mean_charges_e": {"Mn": 1.82, "Cr": 1.9, "O": -1.23}, "mean_basin_volumes_Å3": {"Mn": 8.3, "Cr": 7.4, "O": 11.7}}, "structure": {"cell": {"a": 8.611, "c": 9.589}, "sites": [["Mn", "18f", 0.0376, 0.2796, 0.2011], ["Cr", "3a", 0, 0, 0], ["Cr", "3b", 0, 0, 0.5], ["O", "18f", 0.0028, 0.1983, 0.3929], ["O", "18f", 0.0035, 0.1804, 0.873]], "relaxed_in": "r²SCAN+U (U = 1.7 eV on Mn and 1 eV on Cr)", "starting_structure": "a calculated one from the Open Quantum Materials Database"}, "ground_state": {"method": "r²SCAN+U", "program": "our DFT code", "energy_above_hull_meV_per_atom": 67, "magnetic_order": "ferromagnetic"}, "notes_on_the_results": {"notes": ["The remaining notes are on the crystal's structure and ground state.", "The crystal lies 67 meV per atom above another structure of this formula, one from our own calculations in space group Ia-3."]}, "run_times": {"this_property": ["Our DFT code, r²SCAN+U single point with Bader charges (20 atoms, 196 k-points, spin-polarised): 30 s on 16 vCPUs (AMD EPYC)."]}}